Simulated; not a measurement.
{"material": "amorphous SiO₂/largely crystalline HfO₂ with an oxide layer of Tm, at 10.9×10¹⁴ cations/cm²", "family": "thinner and thicker dipole layers between amorphous silica and largely crystalline hafnia", "design": {"dopant": "Tm", "codopant": null, "share": 50, "cations": 12}, "added_cations_1e14_per_cm2": {"Tm": 10.88}, "method": "Learned potentials made this structure. NEP89 quenched the two films, and PET-MAD relaxed them, and then, with every mass set to 25 u, melted the middle of the stack at 5000 K, held it at 3200 K for 4.5 ps, cooled it to 1400 K in 9 ps and then to 100 K, and relaxed it. r²SCAN in our DFT code at 500 eV (PAW, Γ point, dipole correction) then relaxed it for up to 12 steps, towards 0.12 eV/Å. Atoms tagged 0 stayed where the potentials put them, and those tagged 2 moved as one body. The undoped stacks' and crystalline oxides' values were calculated beforehand in our DFT code, with the same PAW files. A threshold shift is the vacuum step of a blank, which is the same stack with a layer of HfO₂, less this stack's. The learned potential is poor for open 4f shells, so it melted Lu in place of Tm, and only the DFT relaxation tells the two apart. There Tm is trivalent, with its 4f electrons held in the core, so their levels are left out of the gap. The blank's layer has as many cations as this one. What HSE06 adds to the blank is taken from a blank with eight. No cell was tested for whether bonds still join the silica to the hafnia.", "check_against_measurements": "At this dose the method failed its check. With La, Al and Y, mean shifts from the blank were 0.37 V off, where predicting no shift gives 0.29, though the three came out in the measured order. From the stack with no layer, which wasn't the check's zero, they were 0.20 V off. The measured values were interpolated or scaled from other doses, and the other elements and quantities are unchecked at this one. No measured shift was compared for Tm.", "limits": "There is no silicon channel, gate metal or fixed charge, and the layer was put at the interface by hand. The potentials have no explicit long-range electrostatics. PET-MAD's energies favour large dipoles more than r²SCAN's do, so it probably exaggerates differences between layers. The slab's free faces can set its gap. The melt's height is fixed by an assumed volume for each oxide, which the added thickness mostly repeats.", "note": "This is one small glass. Its step scatters from glass to glass by 0.6 to 1.2 V, depending on the layer, so only the mean of many is a prediction. A state's shares are as our DFT code divides it among the atoms, and another division would give other shares.", "caution": "Some of these results are doubtful; see the notes after them.", "zero_of_the_shifts": "The blank only adds HfO₂ to HfO₂, which should shift nothing, yet its vacuum step lies 0.41 ± 0.05 V from that of the stack with no layer, for an unknown cause. So the zero of these shifts is unsure by about that much, and those from the blank were mostly more negative than the measured ones. This layer's mean shift is negative from the blank and positive from the stack with no layer, so the calculation doesn't show which way it moves a threshold.", "threshold_shift_of_all_cells_V": {"mean": -0.392, "standard_error": 0.08, "cells": 128, "mean_from_the_stack_with_no_layer": 0.018}, "r2SCAN": {"vacuum_step_hafnia_less_silica_eV": -2.352, "slab_gap_eV": 3.512, "highest_filled_state_shares": {"O": 0.93, "Si": 0.01, "Hf": 0.0, "Tm": 0.05}, "lowest_empty_state_shares": {"O": 0.39, "Si": 0.0, "Hf": 0.61, "Tm": 0.0}, "threshold_shift_V": 1.255, "largest_force_left_eV_per_angstrom": 0.078, "dopants": {"Tm": {"effective_coordination_number": 5.4, "oxygen_bond_angstrom": 2.217, "share_of_its_oxygens_on_Si": 0.56, "share_of_its_oxygens_on_Hf": 0.51}}, "Si_O_Si_bridges": 36, "oxygens_on_one_Si": 24, "O_O_bonds": 0}, "structure_from_the_learned_potentials": {"cell_angstrom": [10.5, 10.5, 31.0], "elements": "O O Si O Si Si Si O O O O Si O O O O O O O Si O Si O Si O Si Si O O Si O Si O O O O O Si O O Si O Si Si O O Si O O O O Si Si O O O Si O Si O O O O O O O O Si O Si Si O O O O O Hf O O Hf Hf Hf O O Hf O O O O O Hf O O Hf Hf Hf Hf O O O O O Hf O Hf O O O Hf O O O O O O O Hf Hf Hf Hf Hf O Hf Hf O O O O O O Hf O O Hf O O O Hf O O Hf O O O Tm O O O O Tm Tm Tm O O O O O O O O O O Tm Tm Tm Tm Tm O O Tm O Tm O Tm", "tags": "101011100100100101101010100100100100001110111010000001001110011101100010112121111111211222211212121111211221211222221111112121111111211112211111111111111111111111111111111111", "positions_angstrom": [[3.64, 1.329, 10.091], [4.858, 1.587, 7.729], [4.812, 6.627, 9.611], [4.294, 5.002, 6.807], [10.119, 1.392, 10.851], [2.71, 1.68, 11.365], [3.981, 5.952, 16.53], [9.667, 4.363, 6.211], [8.791, 8.791, 8.355], [1.232, 1.149, 11.017], [9.619, 6.216, 7.875], [8.195, 3.984, 6.832], [3.882, 5.374, 10.088], [8.882, 0.385, 5.26], [7.023, 5.058, 6.476], [9.362, 0.343, 9.862], [2.601, 3.229, 5.995], [3.324, 0.965, 12.682], [5.539, 2.533, 12.376], [2.325, 1.642, 6.096], [10.035, 2.704, 15.838], [7.65, 1.052, 6.106], [9.947, 6.397, 20.092], [9.894, 7.629, 8.611], [2.779, 8.055, 21.25], [5.708, 5.776, 7.064], [1.197, 8.036, 6.335], [9.192, 5.262, 10.637], [0.794, 8.129, 7.933], [0.125, 5.529, 6.781], [5.322, 7.397, 10.897], [8.999, 10.402, 8.36], [2.305, 1.253, 7.699], [9.433, 1.352, 12.261], [0.942, 1.291, 5.354], [7.701, 0.554, 7.658], [5.988, 5.991, 8.651], [3.509, 1.893, 8.606], [6.138, 4.896, 13.091], [7.796, 3.124, 13.742], [2.789, 4.949, 11.163], [0.524, 9.231, 5.483], [7.155, 8.981, 14.292], [9.539, 2.695, 17.416], [1.318, 5.43, 10.775], [8.339, 3.732, 8.429], [10.414, 6.177, 11.164], [3.242, 3.494, 8.616], [4.696, 9.592, 7.172], [5.389, 7.23, 6.402], [7.774, 2.646, 6.053], [4.857, 0.524, 6.471], [4.173, 8.086, 7.08], [9.984, 2.855, 10.163], [3.883, 7.493, 8.573], [3.593, 0.827, 5.487], [8.728, 3.854, 10.007], [3.858, 0.404, 18.479], [0.311, 9.809, 15.577], [1.544, 5.079, 7.441], [6.196, 0.616, 5.572], [7.479, 3.484, 10.979], [2.807, 3.334, 11.598], [0.457, 8.347, 14.856], [0.556, 6.672, 5.714], [9.404, 10.335, 16.16], [10.215, 7.486, 10.209], [10.387, 0.167, 5.84], [2.803, 8.039, 6.219], [2.924, 4.26, 7.21], [6.83, 3.518, 12.453], [10.269, 0.291, 7.45], [10.208, 1.48, 18.266], [7.516, 9.729, 21.372], [5.973, 4.559, 23.916], [2.138, 2.698, 19.32], [1.698, 6.306, 24.893], [4.928, 6.316, 22.436], [5.25, 2.649, 15.042], [1.459, 6.359, 21.032], [8.351, 9.212, 17.558], [5.428, 10.2, 19.493], [7.822, 4.977, 19.057], [8.41, 8.001, 22.923], [9.384, 1.057, 24.671], [2.12, 4.205, 14.4], [2.505, 9.807, 23.098], [5.972, 1.059, 23.924], [8.17, 2.807, 25.018], [3.028, 8.057, 24.854], [6.861, 6.311, 23.298], [6.607, 10.147, 17.958], [7.825, 7.571, 18.792], [1.699, 9.803, 24.897], [3.931, 8.05, 22.972], [6.862, 2.808, 23.298], [1.553, 2.715, 21.202], [8.168, 6.301, 25.013], [7.473, 6.425, 21.244], [2.886, 4.559, 21.163], [0.212, 8.296, 21.454], [2.104, 6.31, 19.187], [9.385, 4.557, 24.658], [8.161, 5.652, 15.94], [1.265, 3.942, 16.125], [3.024, 1.055, 24.844], [10.447, 2.799, 23.955], [1.615, 9.628, 19.232], [6.862, 9.809, 23.301], [8.315, 4.482, 22.841], [2.42, 6.28, 23.023], [8.167, 9.803, 25.024], [10.446, 6.304, 23.957], [10.446, 9.803, 23.966], [5.971, 8.059, 23.925], [0.659, 4.552, 25.731], [3.958, 4.577, 22.972], [3.974, 1.059, 23.008], [1.705, 0.939, 18.252], [8.928, 4.805, 20.871], [6.708, 3.181, 19.132], [0.658, 0.339, 14.362], [9.384, 8.057, 24.667], [8.814, 8.114, 20.777], [3.026, 4.559, 24.843], [2.984, 4.717, 16.999], [2.894, 0.984, 21.244], [5.543, 4.632, 20.095], [2.496, 2.804, 23.045], [10.32, 4.055, 17.906], [6.191, 6.512, 19.458], [4.943, 9.831, 22.354], [0.658, 1.057, 25.74], [8.672, 0.871, 20.734], [7.905, 2.779, 17.433], [4.949, 6.114, 17.846], [8.339, 1.202, 22.823], [1.698, 2.804, 24.891], [0.657, 8.051, 25.738], [5.344, 8.248, 19.867], [1.588, 9.768, 21.21], [0.351, 4.394, 21.358], [7.604, 8.434, 15.784], [4.988, 2.809, 22.414], [1.83, 6.511, 14.134], [7.839, 7.869, 13.34], [9.104, 9.778, 19.509], [3.331, 5.612, 12.561], [2.979, 7.179, 16.203], [6.748, 4.266, 15.316], [9.191, 1.403, 14.251], [5.476, 0.825, 13.693], [10.067, 7.943, 17.452], [4.147, 0.182, 15.191], [0.24, 1.045, 21.158], [1.538, 9.918, 16.656], [7.48, 0.097, 14.189], [10.483, 6.405, 12.782], [6.57, 1.35, 20.113], [5.106, 3.092, 18.026], [5.609, 9.014, 13.787], [0.417, 5.758, 15.805], [3.578, 4.416, 19.089], [5.048, 7.134, 12.908], [4.077, 3.813, 13.603], [2.628, 9.94, 14.05], [9.302, 5.954, 17.716], [3.088, 8.036, 13.381], [4.819, 5.513, 15.194], [1.653, 7.965, 17.78], [8.488, 2.894, 20.455], [9.239, 6.951, 14.61], [2.261, 2.099, 16.696], [4.326, 1.599, 16.697]]}, "structure_after_r2SCAN": {"cell_angstrom": [10.5, 10.5, 31.0], "elements": "O O Si O Si Si Si O O O O Si O O O O O O O Si O Si O Si O Si Si O O Si O Si O O O O O Si O O Si O Si Si O O Si O O O O Si Si O O O Si O Si O O O O O O O O Si O Si Si O O O O O Hf O O Hf Hf Hf O O Hf O O O O O Hf O O Hf Hf Hf Hf O O O O O Hf O Hf O O O Hf O O O O O O O Hf Hf Hf Hf Hf O Hf Hf O O O O O O Hf O O Hf O O O Hf O O Hf O O O Tm O O O O Tm Tm Tm O O O O O O O O O O Tm Tm Tm Tm Tm O O Tm O Tm O Tm", "tags": "101011100100100101101010100100100100001110111010000001001110011101100010112121111111211222211212121111211221211222221111112121111111211112211111111111111111111111111111111111", "positions_angstrom": [[3.573, 1.293, 10.083], [4.858, 1.587, 7.729], [4.784, 6.606, 9.602], [4.294, 5.002, 6.807], [10.011, 1.418, 10.852], [2.584, 1.686, 11.295], [3.636, 5.863, 16.472], [9.667, 4.363, 6.211], [8.791, 8.791, 8.355], [1.118, 1.136, 10.966], [9.619, 6.216, 7.875], [8.195, 3.984, 6.832], [3.773, 5.401, 10.068], [8.882, 0.385, 5.26], [7.023, 5.058, 6.476], [9.292, 0.373, 9.854], [2.601, 3.229, 5.995], [3.123, 1.04, 12.677], [5.342, 2.466, 12.302], [2.325, 1.642, 6.096], [9.688, 2.674, 15.815], [7.65, 1.052, 6.106], [9.43, 6.364, 20.122], [9.894, 7.629, 8.611], [2.192, 8.001, 21.221], [5.708, 5.776, 7.064], [1.197, 8.036, 6.335], [9.03, 5.308, 10.631], [0.794, 8.129, 7.933], [0.125, 5.529, 6.781], [5.255, 7.352, 10.913], [8.999, 10.402, 8.36], [2.305, 1.253, 7.699], [9.316, 1.335, 12.251], [0.942, 1.291, 5.354], [7.701, 0.554, 7.658], [5.988, 5.991, 8.651], [3.509, 1.893, 8.606], [5.886, 4.813, 13.088], [7.54, 3.053, 13.713], [2.653, 4.954, 11.104], [0.524, 9.231, 5.483], [6.901, 8.897, 14.196], [9.174, 2.663, 17.385], [1.171, 5.426, 10.757], [8.339, 3.732, 8.429], [10.274, 6.187, 11.156], [3.242, 3.494, 8.616], [4.696, 9.592, 7.172], [5.389, 7.23, 6.402], [7.774, 2.646, 6.053], [4.857, 0.524, 6.471], [4.173, 8.086, 7.08], [9.88, 2.911, 10.247], [3.883, 7.493, 8.573], [3.593, 0.827, 5.487], [8.609, 3.878, 10.024], [3.453, 0.34, 18.481], [0.038, 9.798, 15.54], [1.544, 5.079, 7.441], [6.196, 0.616, 5.572], [7.323, 3.504, 10.959], [2.659, 3.33, 11.495], [0.237, 8.322, 14.857], [0.556, 6.672, 5.714], [9.104, 10.276, 16.113], [10.169, 7.506, 10.214], [10.387, 0.167, 5.84], [2.803, 8.039, 6.219], [2.924, 4.26, 7.21], [6.606, 3.472, 12.408], [10.269, 0.291, 7.45], [9.811, 1.422, 18.219], [6.884, 9.698, 21.315], [5.33, 4.523, 23.884], [1.681, 2.654, 19.305], [1.056, 6.27, 24.86], [4.302, 6.279, 22.416], [4.987, 2.515, 15.006], [0.932, 6.292, 20.957], [7.979, 9.169, 17.49], [5.043, 10.102, 19.406], [7.37, 4.94, 19.03], [7.764, 7.996, 22.898], [8.741, 1.021, 24.638], [1.825, 4.111, 14.35], [1.874, 9.763, 23.071], [5.329, 1.023, 23.891], [7.527, 2.771, 24.985], [2.385, 8.021, 24.822], [6.218, 6.276, 23.265], [6.171, 10.074, 17.838], [7.388, 7.53, 18.745], [1.056, 9.767, 24.864], [3.298, 8.014, 22.954], [6.219, 2.772, 23.266], [0.981, 2.665, 21.146], [7.525, 6.265, 24.981], [6.918, 6.386, 21.23], [2.326, 4.54, 21.113], [-0.394, 8.317, 21.465], [1.598, 6.252, 19.125], [8.742, 4.521, 24.625], [7.843, 5.6, 15.929], [0.93, 3.881, 16.045], [2.381, 1.019, 24.811], [9.804, 2.763, 23.922], [1.129, 9.564, 19.186], [6.219, 9.773, 23.269], [7.676, 4.441, 22.824], [1.796, 6.231, 23.0], [7.524, 9.767, 24.991], [9.803, 6.269, 23.925], [9.803, 9.767, 23.934], [5.328, 8.023, 23.892], [0.016, 4.516, 25.698], [3.322, 4.543, 22.949], [3.335, 1.014, 22.983], [1.323, 0.894, 18.219], [8.385, 4.77, 20.886], [6.26, 3.151, 19.045], [0.396, 0.331, 14.347], [8.741, 8.021, 24.634], [8.255, 8.097, 20.75], [2.383, 4.523, 24.81], [2.588, 4.689, 16.968], [2.289, 0.944, 21.221], [5.08, 4.558, 20.055], [1.864, 2.775, 23.016], [9.949, 4.006, 17.904], [5.75, 6.453, 19.398], [4.315, 9.786, 22.341], [0.015, 1.021, 25.707], [8.106, 0.841, 20.725], [7.532, 2.766, 17.376], [4.568, 6.04, 17.798], [7.698, 1.158, 22.797], [1.055, 2.768, 24.858], [0.014, 8.015, 25.706], [4.88, 8.167, 19.814], [1.005, 9.724, 21.144], [-0.213, 4.338, 21.372], [7.308, 8.393, 15.714], [4.355, 2.764, 22.38], [1.614, 6.452, 14.078], [7.568, 7.733, 13.303], [8.575, 9.758, 19.501], [3.146, 5.536, 12.552], [2.688, 7.123, 16.124], [6.467, 4.154, 15.309], [8.914, 1.35, 14.214], [5.238, 0.745, 13.629], [9.65, 7.88, 17.402], [3.82, 0.085, 15.083], [-0.336, 1.022, 21.151], [1.221, 9.892, 16.658], [7.26, -0.006, 14.052], [10.295, 6.407, 12.772], [6.106, 1.312, 19.994], [4.685, 3.06, 17.923], [5.353, 8.95, 13.728], [0.135, 5.719, 15.774], [3.118, 4.333, 19.048], [4.865, 7.023, 12.89], [3.801, 3.683, 13.556], [2.327, 9.873, 13.886], [8.915, 5.887, 17.741], [2.86, 7.957, 13.3], [4.491, 5.369, 15.173], [1.264, 7.896, 17.645], [7.966, 2.864, 20.464], [8.998, 6.901, 14.64], [1.934, 2.048, 16.68], [3.998, 1.445, 16.638]]}, "notes_on_the_results": {"known_limit": "Where our DFT code holds a lanthanide's 4f shell in the core, it uses pslibrary's PAW files with an added f projector. That projector was set by agreement with VASP, so a repeat in VASP isn't wholly independent. "}, "run_times": ["melt and quench of 2 cells with the learned potential PET-MAD, 64 runs (174 atoms): 3,238 to 5,021 s each on 4 vCPUs (AMD EPYC).", "r²SCAN relaxation in our DFT code, 128 runs (174 atoms): 156 to 1,093 s each on 16 vCPUs (AMD EPYC, Intel Xeon).", "HSE06 single point in our DFT code, 4 runs (174 atoms): 609 to 1,750 s each on 16 vCPUs (AMD EPYC, Intel Xeon)."]}